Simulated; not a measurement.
{"formula": "SrSeO4", "space_group": "I4_1/a", "property": "band gap", "method": {"name": "HSE06, without phonons or spin–orbit coupling, but for the values that name the coupling", "program": "our DFT code", "known_error": "In our tests on crystals other than halides to which it gave 4 to 6 eV, HSE06 missed 14 measured band gaps by 0.4 eV on average, nearly always too narrow, and 28 edges of absorption by as much, either way."}, "notes": ["HSE06's band edges were sought on its k-mesh, at points where the ground state's bands lie at or near their edges, and where its own levels pointed to a narrower gap. So a place that symmetry doesn't fix is usually taken from those bands, and is only rough.", "Coordinates of k are in the reciprocal axes of the conventional cell."], "structure": {"origin_choice": 2, "cell": {"a": 5.237, "c": 12.178}, "sites": [["Sr", "4a", 0, 0.25, 0.125], ["Se", "4b", 0, 0.25, 0.625], ["O", "16f", 0.1157, 0.0142, 0.6994]], "relaxed_in": "r²SCAN", "starting_structure": "a guess, made by putting other elements into another crystal's structure, and relaxing or resizing it with learned potentials"}, "values": {"band_gap_eV": 5.87, "gap_type": "indirect", "valence_top_at": "near k = (0.22, 0.15, 0)", "conduction_bottom_at": "Γ", "least_direct_gap_eV": 5.95, "least_direct_gap_at": "Γ", "band_gap_with_spin_orbit_eV": 5.87}, "ground_state": {"method": "r²SCAN", "program": "our DFT code", "energy_above_hull_meV_per_atom": 9, "band_gap_eV": 4.57, "magnetic_order": "none"}, "repeats": [{"of": "relaxation and ground state", "report": ["VASP relaxed SrSeO₄ again in r²SCAN, from our DFT code's structure but with its own starting spins, with VASP's own PAW files and energies of the elements. Our DFT code's values are in brackets.", "It has space group I4_1/a, with a = 5.240 Å (5.237 Å), c = 12.182 Å (12.178 Å), and no atom shifted by more than 0.004 Å within the cell.", "Formation energy: −1.848 eV per atom (−1.847).", "Volume: 13.94 Å³ per atom (13.92).", "Gap in HSE06: 5.80 eV (5.87).", "Gap in r²SCAN: 4.51 eV (4.57).", "For the gap, VASP ran HSE06 on a coarse k-mesh. Its gap is corrected by the change in our DFT code's from that mesh to the ground state's, which is under 0.01 eV."], "run_times": {"this_calculation": ["The learned potential PET-OMat, finite-difference Hessian to precondition DFT's relaxation (12 atoms): 14 s on 4 vCPUs (AMD EPYC).", "Our DFT code, HSE06 single point with band energies (12 atoms, 16 k-points, bands at 2 k-points): 8 s on 16 vCPUs (AMD EPYC)."]}}, {"of": "a study of the band edges with spin–orbit coupling", "report": ["VASP calculated the crystal again in r²SCAN with spin–orbit coupling, self-consistently and with no atom moved. VASP's levels were taken at the k-points of our DFT code's edges. The bands without the coupling are our DFT code's.", "Band gap with the coupling: 4.56 eV, indirect, from a point near k = (0.22, 0.14, 0) to Γ. At the conduction edge's k-point the direct gap is only 87 meV wider. Here k is in the reciprocal axes of the conventional cell.", "Without the coupling, neither edge is a threefold level that lies clear of the other bands, so no split-off energy is given.", "The crystal has an inversion, which with time reversal keeps every level twofold, so no band's spins are split."]}], "notes_on_the_results": {"notes": ["Spin–orbit coupling doesn't change the gap in r²SCAN on this structure, and so is taken not to change HSE06's.", "The remaining notes are on the crystal's structure and ground state.", "The crystal lies 9 meV per atom above another structure of this formula, a measured one (COD 9014342) in space group P2_1/c."]}, "run_times": {"this_property": ["Our DFT code, HSE06 single point with band energies (12 atoms, 32 k-points, bands at 3 k-points): 10 s on 16 vCPUs (AMD EPYC).", "Our DFT code, r²SCAN+SOC single point with band energies (12 atoms, 75 k-points, with a search for the band edges over many further k-points): 11 s on 16 vCPUs (AMD EPYC).", "Together these used 5.6 vCPU-minutes.", "Of these, the runs added for a study of the band edges with spin–orbit coupling (methods run: r²SCAN+SOC) used 2.9 vCPU-minutes.", "A calculation may also rest on runs that weren't added for it."]}}